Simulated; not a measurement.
{"formula": "AuTi2S4", "space_group": "Fd-3m", "property": "magnetic moments under pressure", "method": {"name": "r²SCAN, from cells of slightly less and more volume with the shape and atoms relaxed, at 0 K", "program": "dft", "known_error": "In our tests of r²SCAN on three strongly magnetic metals, the net moment's fall with pressure was within 12% of the measured one in two of them, but three times too small in YFe₂, and in 29 crystals whose d ln m/d ln V was 1 or more, another meta-GGA found no magnetic order in half, and typically differed by a factor of two in the rest."}, "notes": ["The values leave out spin–orbit coupling.", "The remaining notes are on the crystal's structure and ground state.", "Without a U, r²SCAN can turn an insulating sulfide or selenide with moments into a metal, as r²SCAN did GaV₄S₈ in our tests, though most such metals had no gap in HSE06 either."], "caution": "The crystal's structure or ground state is in some doubt; see the notes after the results.", "structure": {"origin_choice": 2, "cell": {"a": 10.26}, "sites": [["Au", "8a", 0.125, 0.125, 0.125], ["Ti", "16d", 0.5, 0.5, 0.5], ["S", "32e", 0.2607, 0.2607, 0.2607]], "relaxed_in": "r²SCAN", "starting_structure": "a guess, made by putting other elements into another crystal's structure, and relaxing or resizing it with learned potentials"}, "values": {"log_moment_slope_with_log_volume": 3.24, "hydrostatic_bulk_modulus_GPa": 97.3}, "ground_state": {"method": "r²SCAN", "program": "dft", "energy_above_hull_meV_per_atom": 88, "magnetic_order": "ferromagnetic"}, "notes_on_the_results": {"notes": ["With 2% less and more volume (steps of 0.02 in ln V), and the shape and atoms relaxed, in the same magnetic order, the pressure changes by +2.05 and −1.85 GPa, which is a bulk modulus of 97.3 GPa.", "The integral of the spin density's size, which is 0.16 μB per atom, changes by −5.63% when squeezed and by +7.35% when stretched, so d ln m/d ln V is 3.24. The net moment changes by −0.035 and +0.049 μB per formula unit.", "The remaining notes are on the crystal's structure and ground state.", "DFT often gives a metal weak moments that the real one lacks, so this one's may not be real."]}, "run_times": {"this_property": ["r²SCAN relaxation in a fixed cell, 3 runs (14 atoms, 7×7×7 k-mesh, spin-polarised): from 7 s (1 step) to 12 s (3 steps) on 16 vCPUs (Intel Xeon), summing to 29 s."]}}